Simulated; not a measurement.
{"fragment": "Ta(NH2)I", "formula": "TaH2NI", "face": "ε-TaN(10-11)", "about": "Part of a network of reactions for the thermal atomic layer deposition of TaN on itself. The slab was cut from the crystal at rev-vdW-DF2's lattice (a = 5.210, c = 2.913 Å), and is 9.2 Å thick, with its lowest 58% of atoms held and N outermost. In rev-vdW-DF2 it had the lowest surface energy of 12 endings with the film's own formula, of 4 low-index faces that aren't polar, each in its smallest cell. In rev-vdW-DF2's tests of this slab with Cl, CO and an adatom, a finer k-mesh than the energies' moved an energy of adsorption by up to 0.02 eV (0.7%), a wider cell (where the site was the same) by 0.006 eV (0.3%), and more held layers by 0.03 eV (1.1%), where the percentages are of those energies' mean size. Vibrations are taken on a rigid slab, so by the reduced mass the stretch of a bond to one of its N, other than H's, can be a quarter or more too low. The film is taken to be this form of the crystal, though it may grow in another, or be amorphous.", "method": "Plane-wave PAW DFT. rev-vdW-DF2 made the structures and vibrations, from starts that learned potentials proposed, and r²SCAN+rVV10, optB88-vdW and RPBE are single points on those structures. optB88-vdW is close kin to rev-vdW-DF2, so their agreement shows little, and RPBE has no dispersion, so it binds large fragments too weakly. A star marks what is adsorbed. Each fragment is alone in its cell on a clean face, where a film that grows is crowded and rough. Energies are electronic, with no zero-point energy unless they say so. The slab is Ta48N48, with its lowest 56 atoms held, in a cell of 1.12 nm² by 25 Å, with a dipole correction. Its k-mesh is 2×2 shifted for structures and 3×3 shifted for energies, which are extrapolated from a Gaussian smearing of 0.2 eV. Each energy had a search for lower electronic states. rev-vdW-DF2's also tested for a magnet, and the other methods have spin only where it found one. Free molecules and solids were relaxed in rev-vdW-DF2 too, in cells and meshes of their own, and each method has one cutoff for them and the slab. Atoms count as bonded within 1.22 times the sum of their covalent radii plus 0.1 Å, and hollows of different stacking aren't told apart. Wavenumbers are with the slab held still, so by the reduced mass the stretch of a bond to one of its atoms is too low, by up to about half where that atom is much the lighter.", "search": "The learned potential PET-MAD relaxed 112 starts, which were made by docking it at random sites. It then tried 64 changes to the lowest. Another learned potential relaxed 144 more starts. DFT relaxed 5 of the proposed structures.", "known_errors": ["Against 9 binding energies of H, O and small molecules on Ru, Rh and Ir, derived from measurements, the mean absolute error was 0.33 eV (29% of the mean size) in rev-vdW-DF2, 0.49 (43%) in r²SCAN+rVV10, 0.33 (29%) in optB88-vdW and 0.29 (25%) in RPBE. In rev-vdW-DF2, all of them were too strong. RPBE's error is mostly that of NH₃ and two alkanes, which it binds too weakly or not at all. In rev-vdW-DF2, 7 differences between them of over 0.2 eV (0.61 on average) were 25% off, and 100% had the right sign. So rev-vdW-DF2 missed our pass mark (0.2 eV and 25%, with differences under 50% off and 85% right in sign). Trends between faces are barely tested. No measured case had a halogen, a precursor or a large ligand, or was on Mo or a compound.", "In all 26 whole reactions that were checked against tabulated enthalpies (of metal halides, carbonyls and RuO₄), all four methods put the way from the gaseous precursor to the film too far uphill, by a mean 1.6 to 1.9 eV a molecule (47% to 57% of the mean size). Their spread doesn't show this error, and how it's shared among the steps is unknown.", "A random 75 early fragments were searched again, about three times as hard and from another seed. In rev-vdW-DF2 that found a state over 0.1 eV lower (3% of a mean formation energy) in 6 of them, by at most 0.8 eV. The larger ones among them had had about 50 to 65 starts on PET-MAD, where later ones have 112."], "first_starts_that_became_something_else_on_PET-MAD": {"Ta(NH2)* + I*": 11}, "formation_energy_eV": {"reaction": "Ta(solid) + HI(g) + NH3(g) → Ta(NH2)I* + H2(g)", "rev-vdW-DF2": -3.23, "r²SCAN+rVV10": -3.48, "optB88-vdW": -3.39, "RPBE": -2.43, "range": "1.05 eV, 34% of their mean size (0.25 eV without RPBE)", "signs": "agree"}, "in_rev-vdW-DF2": {"bonded": "Ta to 2 N and 4 Ta; N to 1 Ta", "bonds_to_the_slab_Å": {"Ta1–N(s)": [1.98, 2.11], "Ta1–Ta(s)": [2.78, 3.07, 3.16, 3.4], "N3–Ta(s)": [2.16]}, "own_bonds_Å": {"Ta1–I2": 2.7, "Ta1–N3": 2.17, "N3–H4": 1.03, "N3–H5": 1.02}, "bader_charge_e": 0.46, "bader_charges_e": {"Ta1": 1.56, "I2": -0.53, "N3": -1.3, "H4": 0.37, "H5": 0.37}, "work_function_eV": {"clean": 4.28, "with_it": 4.43}, "d_band_centre_of_the_bonded_atoms_when_clean_eV": 0.95, "largest_move_of_a_slab_atom_Å": 0.16, "wavenumbers_cm-1": "16 30 82 113 138 160 209 419 491 578 683 743 1483 3329 3416", "poses_and_their_eV_above_it_on_the_structures_mesh": [["Ta to 2 N and 4 Ta; N to 1 Ta", 0.0], ["Ta to 2 N and 4 Ta; I to 1 Ta; N to 1 Ta", 0.03], ["Ta to 1 N and 4 Ta; I to 1 Ta; N to 1 Ta", 0.1], ["Ta to 2 N and 4 Ta; N to 1 Ta", 0.14]], "structure_Å": "Ta1 0.00 0.00 1.05; I2 -1.04 0.14 3.54; N3 2.06 0.36 1.60; H4 2.32 1.29 1.97; H5 2.44 -0.34 2.24; Ta(s) -1.49 0.17 -1.29; Ta(s) 0.47 2.76 -0.87; Ta(s) 0.51 -2.47 -0.85; N(s) 0.58 0.71 -0.84; Ta(s) 2.68 0.09 -0.45; N(s) -1.03 -1.42 0.14"}, "run_times": ["a search for a fragment's poses with the learned potential PET-MAD (101 atoms): 611 s on 16 vCPUs (AMD EPYC).", "relaxations with a learned potential, and not DFT (101 atoms): 23 s on one shared H100.", "rev-vdW-DF2 relaxation of a slab, 6 runs (96 to 101 atoms): 72 to 410 s each on 16 vCPUs (AMD EPYC).", "rev-vdW-DF2 single point on a slab, with a search for lower electronic states, 4 runs (96 to 101 atoms): 51 to 1,709 s each on 16 vCPUs (Intel Xeon).", "r²SCAN+rVV10 single point on a slab, with a search for lower electronic states, 2 runs (96 to 101 atoms): 514 to 1,355 s each on 16 vCPUs (Intel Xeon).", "optB88-vdW single point on a slab, with a search for lower electronic states, 2 runs (96 to 101 atoms): 78 to 99 s each on 16 vCPUs (AMD EPYC).", "RPBE single point on a slab, with a search for lower electronic states, 2 runs (96 to 101 atoms): 153 to 169 s each on 16 vCPUs (Intel Xeon).", "rev-vdW-DF2 force constants of an adsorbate by finite differences in the DFT code (101 atoms): 930 s on 16 vCPUs (Intel Xeon)."]}